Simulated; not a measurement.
{"formula": "NaLi2TiCl6", "space_group": "P1", "property": "electric field gradients and quadrupole couplings", "method": {"name": "r²SCAN+U (U = 1.4 eV on Ti)", "program": "dft", "known_error": "In our tests on 74 crystals, none a known magnet or with a U, 83 quadrupole couplings lay typically 10% from the measured ones, but small ones can be far off, and in four salts with nearly degenerate d orbitals Fe's Mössbauer splittings were mostly 1.6 to 3 times too large."}, "notes": ["The gradients are for atoms at rest. Vzz is the tensor's principal value of largest size. A coupling is the size of eQVzz/h, for the isotope's tabulated quadrupole moment Q (Stone, IAEA, INDC(NDS)-0833, 2021). A site's number counts its element's sites in the structure's order.", "The gradients are those of the magnetic state, whose order, uneven filling of the orbitals or slight distortion can give a site a gradient or an asymmetry that the structure's symmetry forbids. Where it makes a site's atoms differ, the largest is given. An NQR line leaves out the hyperfine field of that order, which would split it.", "The remaining notes are on the crystal's structure and ground state.", "In our tests on five chlorides and bromides, the gap in r²SCAN with a U was up to 1.5 eV too narrow.", "r²SCAN+U can choose the wrong magnetic order, or give one to a crystal that really has none.", "A U can give moments to a compound with one d electron that really has none, as it does the metal SrVO₃, and VO₂, whose ions really pair.", "With a U, an order of the d orbitals can distort a crystal far more than it really does."], "caution": "Some of these results are doubtful; see the notes after them.", "values": {"sites": {"Na": {"Vzz_1e21_V_per_m2": 0.118, "asymmetry": 0.76, "isotope": "23Na", "quadrupole_coupling_size_MHz": 0.298, "highest_NQR_line_MHz": 0.163}, "Li1": {"Vzz_1e21_V_per_m2": -0.017, "asymmetry": 0.61, "isotope": "7Li", "quadrupole_coupling_size_MHz": 0.016, "highest_NQR_line_MHz": 0.009}, "Li2": {"Vzz_1e21_V_per_m2": 0.023, "asymmetry": 0.21, "isotope": "7Li", "quadrupole_coupling_size_MHz": 0.022, "highest_NQR_line_MHz": 0.011}, "Ti": {"Vzz_1e21_V_per_m2": 8.82, "asymmetry": 0.09, "isotope": "49Ti", "quadrupole_coupling_size_MHz": 52.7, "highest_NQR_line_MHz": 11.3}, "Cl1": {"Vzz_1e21_V_per_m2": 7.52, "asymmetry": 0.47, "Vzz_axis": "towards a neighbouring Ti", "isotope": "35Cl", "quadrupole_coupling_size_MHz": 14.9, "highest_NQR_line_MHz": 7.7}, "Cl2": {"Vzz_1e21_V_per_m2": 6.69, "asymmetry": 0.54, "Vzz_axis": "towards a neighbouring Ti", "isotope": "35Cl", "quadrupole_coupling_size_MHz": 13.2, "highest_NQR_line_MHz": 6.92}, "Cl3": {"Vzz_1e21_V_per_m2": 7.47, "asymmetry": 0.45, "Vzz_axis": "towards a neighbouring Ti", "isotope": "35Cl", "quadrupole_coupling_size_MHz": 14.8, "highest_NQR_line_MHz": 7.62}, "Cl4": {"Vzz_1e21_V_per_m2": 6.4, "asymmetry": 0.87, "Vzz_axis": "towards a neighbouring Ti", "isotope": "35Cl", "quadrupole_coupling_size_MHz": 12.6, "highest_NQR_line_MHz": 7.07}, "Cl5": {"Vzz_1e21_V_per_m2": 6.74, "asymmetry": 0.79, "Vzz_axis": "towards a neighbouring Ti", "isotope": "35Cl", "quadrupole_coupling_size_MHz": 13.3, "highest_NQR_line_MHz": 7.32}, "Cl6": {"Vzz_1e21_V_per_m2": 7.6, "asymmetry": 0.6, "Vzz_axis": "towards a neighbouring Ti", "isotope": "35Cl", "quadrupole_coupling_size_MHz": 15.0, "highest_NQR_line_MHz": 7.95}}}, "structure": {"cell": {"a": 6.394, "b": 6.428, "c": 6.994, "alpha": 90.49, "beta": 116.89, "gamma": 119.6}, "sites": [["Na", "1a", 0, 0, 0], ["Li", "1a", 0.5906, 0.2942, 0.8907], ["Li", "1a", 0.6173, 0.815, 0.4207], ["Ti", "1a", 0.9829, 0.4912, 0.4696], ["Cl", "1a", 0.1193, 0.2405, 0.6906], ["Cl", "1a", 0.1267, 0.4341, 0.2168], ["Cl", "1a", 0.4567, 0.8854, 0.69], ["Cl", "1a", 0.5252, 0.0967, 0.213], ["Cl", "1a", 0.789, 0.6933, 0.2156], ["Cl", "1a", 0.814, 0.5715, 0.6925]], "relaxed_in": "r²SCAN+U (U = 1.4 eV on Ti)", "starting_structure": "a calculated one from the Alexandria database"}, "ground_state": {"method": "r²SCAN+U", "program": "dft", "energy_above_hull_meV_per_atom": 11, "magnetic_order": "ferromagnetic", "kind_of_order_is_decided_in_this_method": false}, "notes_on_the_results": {"notes": ["By Löwdin's projections, Cl1's p orbital along the axis of Vzz holds 1.79 electrons, and the two across it 1.92 each on average; Cl3's p orbital along the axis of Vzz holds 1.80 electrons, and the two across it 1.92 each on average; Cl6's p orbital along the axis of Vzz holds 1.79 electrons, and the two across it 1.92 each on average. These counts move charge from anions to cations, so they compare only between sites with like neighbours, and to about 0.03 electron. In our tests an imbalance of under 0.2 electron followed the gradient poorly.", "Where the asymmetry is near 1, Vzz's sign and axis say little.", "The remaining notes are on the crystal's structure and ground state.", "The crystal's relaxation began in space group R3 with 10 atoms in the primitive cell, and didn't keep that symmetry.", "The magnetic order is undecided, since the lowest states are too close to rank with confidence.", "The gap depends on the order: in r²SCAN+U and on the same k-points, another state, with opposed spins and no net moment, has a gap that is 0.12 eV wider.", "The electrons with a U may settle in several states, and this is the lowest that a search found in this cell."]}, "run_times": {"this_property": ["r²SCAN+U single point with electric field gradients (10 atoms, 216 k-points, spin-polarised): 34 s on 16 vCPUs (Intel Xeon).", "r²SCAN+U single point (10 atoms, 216 k-points, spin-polarised): 45 s on 16 vCPUs (Intel Xeon).", "Together these used 21 vCPU-minutes."]}}